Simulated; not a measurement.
{"formula": "CsCdVBr6", "space_group": "C2", "property": "relaxed structure and formation energy", "method": {"name": "r²SCAN+U+rVV10 (U = 1 eV on V)", "program": "dft", "known_error": "On oxides and halides with a U in our tests, it missed measured formation enthalpies by 0.03 eV per atom and volumes by 2% on average. Its competing phases and elements may have used any of our builds. Put on one zero, their energies agreed within 0.13 meV per atom in nine of ten, but about one magnetic run in fifty ended in another state."}, "notes": ["A learned potential took the relaxation's first steps, and DFT finished it. No distortion of lower symmetry was looked for, except any that an order of spins or orbitals brings, so the crystal may be unstable against one.", "The hull is built from a list of measured and predicted phases of these elements, in the same method. Most of those were relaxed by a learned potential and then loosely by DFT, which in a few left the potential's cell as it was.", "The energies of the metals with a U, and of O₂, F₂ and Cl₂, each have a shift that is fitted to measured formation enthalpies.", "A label such as Br1 counts that element's sites, in the structure's order.", "The crystal's structure is within 0.1 Å of space group P312.", "The formation energy is relative to bcc Cs, hcp Cd, V's fitted energy and solid Br₂.", "Our list of phases has no other structure of this formula, so none was compared.", "Its gap is called direct or indirect in the zone of the magnetic cell, which is twice as large as the crystal's primitive cell and folds its bands.", "In our tests on five chlorides and bromides, the gap in r²SCAN with a U was up to 1.5 eV too narrow.", "r²SCAN+U+rVV10 can choose the wrong magnetic order, or give one to a crystal that really has none.", "With a U, an order of the d orbitals can distort a crystal far more than it really does."], "caution": "Some of these results are doubtful; see the notes after them.", "structure": {"cell": {"a": 6.863, "b": 11.933, "c": 8.038, "beta": 90.23}, "sites": [["Cs", "2a", 0, 0, 0], ["Cd", "2b", 0, 0.3331, 0.5], ["V", "2b", 0, 0.6671, 0.5], ["Br", "4c", 0.1272, 0.5105, 0.6907], ["Br", "4c", 0.1647, 0.81, 0.6884], ["Br", "4c", 0.197, 0.1757, 0.6859]], "relaxed_in": "r²SCAN+U+rVV10 (U = 1 eV on V)", "before_relaxation": {"source": "a calculated one from the Alexandria database", "space_group": "P312", "cell": {"a": 7.045, "c": 8.109}, "sites": [["Cs", "1a", 0, 0, 0], ["Cd", "1d", "1/3", "2/3", 0.5], ["V", "1f", "2/3", "1/3", 0.5], ["Br", "6l", 0.3864, 0.0268, 0.314]]}}, "values": {"formation_energy_eV_per_atom": -1.248, "energy_above_hull_meV_per_atom": 63, "band_gap_eV": 1.51, "gap_is_direct": true, "least_direct_gap_eV": 1.51, "density_g_per_cm3": 3.91, "volume_Å3_per_atom": 36.57, "magnetic_order": "antiferromagnetic", "kind_of_order_is_decided_in_this_method": true, "net_moment_μB_per_formula_unit": 0.0, "dimensions_of_bonding": 3, "is_polar": false, "nearest_neighbours_Å": {"V–Br": 2.54, "Cd–Br": 2.75, "Cs–Br": 3.55}, "neighbours": {"Cs": "6 Br (2 at 3.55, 2 at 3.56 and 2 at 3.57 Å) [CsBr₆ octahedron, angles 76 to 108°]", "Cd": "6 Br (4 at 2.75 and 2 at 2.77 Å) [CdBr₆ octahedron, angles 80 to 97°]", "V": "6 Br (2 at 2.54 and 4 at 2.57 Å) [VBr₆ octahedron, angles 87 to 96°]", "Br1": "1 V at 2.57 Å, 1 Cd at 2.75 Å (V–Br–Cd 97°) and 1 Cs at 3.56 Å", "Br2": "1 V at 2.54 Å, 1 Cd at 2.77 Å (V–Br–Cd 96°) and 1 Cs at 3.57 Å", "Br3": "1 V at 2.57 Å, 1 Cd at 2.75 Å (V–Br–Cd 96°) and 1 Cs at 3.55 Å"}, "shortest_distances_of_other_pairs_Å": {"Cd–V": 3.96}, "lowest_mixture_of_other_formulas": [{"formula": "Cs3V2Br9", "space_group": "P6_3/mmc", "share_of_atoms": 0.518, "formation_energy_eV_per_atom": -1.555, "structure_is_by_analogy": true}, {"formula": "CdBr2", "space_group": "P6_3mc", "share_of_atoms": 0.333, "formation_energy_eV_per_atom": -1.048, "structure_is_from": "the Materials Project"}, {"formula": "VBr3", "space_group": "P-1", "share_of_atoms": 0.148, "formation_energy_eV_per_atom": -1.048, "structure_is_by_analogy": true}], "energy_above_that_mixture_meV_per_atom": 63}, "notes_on_the_results": {"notes": ["The lowest orders that were compared lie within 1 meV per magnetic atom of each other, so in this method the crystal would order only below about 10 K, if at all, unless other pairs of spins couple more strongly.", "The crystal's relaxation began in space group P312 with 9 atoms in the primitive cell, and didn't keep that symmetry.", "Through its 6 Br, Cd shares edges with 3 V. Through its 6 Br, V shares edges with 3 Cd. That count leaves out Cs.", "Occupations of the d shells' natural orbitals, out of 1 for each spin, with U = 1 eV on V: V, majority 0.99 × 2, 0.32, 0.30, 0.14 and minority 0.24, 0.23, 0.08, 0.06 × 2.", "The electrons with a U may settle in several states, and this is the lowest that a search found in this cell. The orbitals with a U have less symmetry than the starting structure, and the atoms were free to follow."]}, "run_times": {"relaxation_and_ground_state": ["The learned potential PET-OMat, first guess at the structure, which DFT may not use (9 atoms): 8 s on 4 vCPUs (Intel Xeon).", "r²SCAN+U+rVV10 single point (9 atoms, 48 k-points, spin-polarised): 36 s on 4 vCPUs (Intel Xeon).", "r²SCAN+U+rVV10 search for the lowest filling of the orbitals, 2 runs (9 atoms, spin-polarised, light settings): 90 s (2×2×2 k-mesh) and 2.7 min (12 k-points) on 4 vCPUs (Intel Xeon).", "r²SCAN+U+rVV10 search for the lowest filling of the orbitals (18 atoms, 8 k-points, spin-polarised, light settings): 30 s on 16 vCPUs (Intel Xeon).", "r²SCAN+U+rVV10 single point, 12 runs (9 atoms): from 14 s (36 k-points, light settings) to 35 s (48 k-points, spin-polarised) on 4 vCPUs, summing to 4.9 min.", "r²SCAN+U+rVV10 single point, 7 runs (18 atoms, spin-polarised, light settings): from 5 s (20 k-points) to 20 s (18 k-points) on 16 vCPUs, summing to 1.7 min.", "r²SCAN+U+rVV10 relaxation, 6 runs (spin-polarised): from 14 s (9 atoms, 36 k-points, 3 steps) to 87 s (18 atoms, 72 k-points, 2 steps) on 16 vCPUs, summing to 3.9 min.", "r²SCAN+U+rVV10 single point with band energies, 2 runs (18 atoms, 72 k-points, spin-polarised): 51 s (bands at 17 k-points) and 2.4 min (bands at 100 k-points) on 16 vCPUs (Intel Xeon).", "Together these used 3.2 vCPU-hours."]}}